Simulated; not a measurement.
{"formula": "C2H7BaO8P", "space_group": "P2_1/c", "property": "relaxed structure and formation energy", "method": {"name": "r²SCAN+rVV10", "program": "dft", "known_error": "On molecular and organic crystals with hydrogen in our tests, none with a Hubbard U, it put 14 formation energies 0.1 eV per atom below their measured enthalpies, and made volumes 5% too small, on average. Its competing phases and elements may have used any of our builds. Put on one zero, their energies agreed within 0.13 meV per atom in nine of ten, but about one magnetic run in fifty ended in another state."}, "notes": ["The hull is built from a list of measured and predicted phases of these elements, in the same method. Most of those were relaxed by a learned potential and then loosely by DFT, which in a few left the potential's cell as it was.", "The formation energy leaves out zero-point energy, which matters with so much hydrogen.", "An organic compound can lie far above the hull and still keep, since its bonds change only over high barriers.", "The groups are judged by their atoms' distances, and leave out bonds to metals.", "A label such as H1 counts that element's sites, in the structure's order.", "The formation energy is relative to bcc Ba, H₂ molecules, graphite, black P (measured enthalpies usually start from red P or else from white P, which lies higher) and O₂ molecules.", "Our list of phases has no other structure of this formula, so none was compared.", "The gap in r²SCAN+rVV10 is typically 20 to 30% too narrow, by our tests."], "values": {"formation_energy_eV_per_atom": -1.497, "energy_above_hull_meV_per_atom": 95, "cohesive_energy_eV_per_atom": 4.67, "band_gap_eV": 5.56, "gap_is_direct": false, "least_direct_gap_eV": 5.66, "density_g_per_cm3": 2.81, "volume_Å3_per_atom": 10.18, "magnetic_order": "none", "covalent_groups_of_non_metals_per_formula_unit": {"C2H3O6P": 1, "H2O": 2}, "dimensions_of_bonding": 3, "is_polar": false, "nearest_neighbours_Å": {"H–O": 0.98, "H–C": 1.1, "C–O": 1.25, "P–O": 1.5, "Ba–O": 2.69}, "neighbours": {"Ba": "9 O at 2.69 to 2.89 Å [1 more O at 3.54 Å]", "H1": "1 O at 1.04 Å, facing 1 O at 1.49 Å (O–H···O 179°)", "H2, H5 and H6": "1 O at 0.98 Å, facing 1 O at 1.79 to 1.80 Å (O–H···O 150 to 160°)", "H3": "1 C at 1.10 Å", "H4 and H7": "1 O at 1.00 to 1.01 Å, facing 1 O at 1.58 to 1.61 Å (O–H···O 175 to 176°)", "C1": "2 O at 1.25 and 1.27 Å (125° apart) and 1 C at 1.53 Å", "C2": "1 H at 1.10 Å, 1 O at 1.42 Å, 1 C at 1.53 Å (O–C–C 109°) and 1 P at 1.86 Å", "P": "3 O (1 at 1.50, 1 at 1.52 and 1 at 1.58 Å) and 1 C at 1.86 Å", "O1": "1 C at 1.27 Å and 1 Ba at 2.77 Å", "O2": "1 C at 1.25 Å and 2 Ba at 2.84 and 2.89 Å", "O3": "1 H at 1.04 Å, 1 P at 1.58 Å and 1 Ba at 2.82 Å", "O4 and O7": "2 H at 0.98 to 1.00 Å (101 to 109° apart) and 1 Ba at 2.77 to 2.78 Å", "O5 and O8": "1 P at 1.50 to 1.52 Å and 1 Ba at 2.69 to 2.73 Å", "O6": "1 H at 1.01 Å, 1 C at 1.42 Å and 1 Ba at 2.84 Å"}, "lowest_mixture_of_other_formulas": [{"formula": "H2O", "space_group": "R-3", "share_of_atoms": 0.474, "formation_energy_eV_per_atom": -1.067, "structure_is_from": "the Materials Project"}, {"formula": "BaHPO4", "space_group": "Pnma", "share_of_atoms": 0.368, "formation_energy_eV_per_atom": -2.654, "structure_is_from": "the Materials Project"}, {"formula": "CO2", "space_group": "Pa-3", "share_of_atoms": 0.079, "formation_energy_eV_per_atom": -1.384, "structure_is_from": "the Materials Project"}, {"formula": "C", "share_of_atoms": 0.079}], "energy_above_that_mixture_meV_per_atom": 95}, "measured": ["The calculation began from the structure of COD 4001238 (Demadis et al., Chemistry of Materials, 2008, doi:10.1021/cm801004w).", "Measured: volume 10.58 Å³/atom (293 K, diffraction)."], "structure": {"cell": {"a": 6.18, "b": 11.793, "c": 12.17, "beta": 119.32}, "sites": [["Ba", "4e", 0.1377, 0.0775, 0.1914], ["H", "4e", 0.058, 0.6568, 0.7805], ["H", "4e", 0.2523, 0.5765, 0.1697], ["H", "4e", 0.2419, 0.1331, 0.5119], ["H", "4e", 0.3601, 0.6386, 0.5959], ["H", "4e", 0.3413, 0.6383, 0.2939], ["H", "4e", 0.4349, 0.0486, 0.8129], ["H", "4e", 0.4807, 0.1897, 0.7166], ["C", "4e", 0.204, 0.2007, 0.9331], ["C", "4e", 0.3557, 0.2101, 0.5324], ["P", "4e", 0.3604, 0.6749, 0.9763], ["O", "4e", 0.1298, 0.2304, 0.82], ["O", "4e", 0.1654, 0.1061, 0.9667], ["O", "4e", 0.1911, 0.6067, 0.8512], ["O", "4e", 0.2394, 0.573, 0.247], ["O", "4e", 0.2345, 0.7128, 0.4684], ["O", "4e", 0.4228, 0.2466, 0.1537], ["O", "4e", 0.4258, 0.5959, 0.6767], ["O", "4e", 0.426, 0.6008, 0.0887]], "relaxed_in": "r²SCAN+rVV10", "before_relaxation": {"source": "a measured one from the Crystallography Open Database", "space_group": "P2_1/c", "cell": {"a": 6.427, "b": 11.786, "c": 12.267, "beta": 120.11}, "sites": [["Ba", "4e", 0.1432, 0.0786, 0.1952], ["H", "4e", 0.0995, 0.653, 0.7993], ["H", "4e", 0.117, 0.536, 0.156], ["H", "4e", 0.2658, 0.1436, 0.5173], ["H", "4e", 0.369, 0.622, 0.598], ["H", "4e", 0.37, 0.61, 0.27], ["H", "4e", 0.427, 0.053, 0.807], ["H", "4e", 0.4641, 0.2055, 0.7051], ["C", "4e", 0.1999, 0.1978, 0.9335], ["C", "4e", 0.3579, 0.2139, 0.5326], ["P", "4e", 0.3673, 0.6832, 0.9747], ["O", "4e", 0.1319, 0.2257, 0.8202], ["O", "4e", 0.1491, 0.1073, 0.9654], ["O", "4e", 0.2061, 0.6124, 0.852], ["O", "4e", 0.2094, 0.5718, 0.2327], ["O", "4e", 0.2449, 0.7042, 0.463], ["O", "4e", 0.4181, 0.2425, 0.1538], ["O", "4e", 0.4301, 0.5889, 0.6775], ["O", "4e", 0.4317, 0.613, 0.0877]]}}, "notes_on_the_results": {"notes": ["DFT reaches this structure both by itself and after a learned potential has taken the relaxation's first steps. No distortion of lower symmetry was looked for, except any that an order of spins or orbitals brings, so the crystal may be unstable against one.", "Through its 9 O, Ba shares an edge with 1 Ba, and corners with 3 P. Through its 3 O, P shares corners with 3 Ba. That count leaves out C.", "No moments survive from a start with parallel spins.", "The band gap is indirect, from Γ to the zone-boundary point k = (0.5, 0.5, −0.5). The least direct gap lies at Γ. Here k is in the reciprocal axes of the conventional cell."]}, "run_times": {"relaxation_and_ground_state": ["The learned potential PET-MAD, first guess at the structure, which DFT may not use (76 atoms): 39 s on 4 vCPUs (AMD EPYC).", "r²SCAN+rVV10 single point, 3 runs (76 atoms): from 17 s (12 k-points, spin-polarised) to 27 s (54 k-points) on 16 vCPUs (AMD EPYC), summing to 64 s.", "r²SCAN+rVV10 relaxation, 2 runs (76 atoms, 12 k-points): 33 s (11 steps) and 45 s (13 steps) on 16 vCPUs (AMD EPYC).", "r²SCAN+rVV10 single point with band energies, 3 runs (76 atoms, 16 k-points): from 24 s (bands at 17 k-points) to 37 s (bands at 49 k-points) on 16 vCPUs (AMD EPYC), summing to 95 s.", "Together these used 66 vCPU-minutes."]}}